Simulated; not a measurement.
{"formula": "Ag3Ge5P6", "space_group": "I-43m", "property": "band gap under pressure", "method": {"name": "r²SCAN, from cells of slightly less and more volume with the shape and atoms relaxed, at 0 K", "program": "dft", "known_error": "In our tests of r²SCAN on nine mostly stiff crystals without moments, the gap's dE/d ln V was on average 1.0 eV from the measured one and its dE/dP 7 meV per GPa, though a soft crystal's error per GPa can be many times that."}, "structure": {"cell": {"a": 10.358}, "sites": [["Ag", "12e", 0.1951, 0, 0], ["Ge", "8c", 0.2123, 0.2123, 0.2123], ["Ge", "12d", 0.25, 0.5, 0], ["P", "24g", 0.1284, 0.1284, 0.6391]], "relaxed_in": "r²SCAN", "starting_structure": "a measured one from the Crystallography Open Database"}, "values": {"gap_slope_with_pressure_meV_per_GPa": -17.6, "gap_slope_with_log_volume_eV": 1.3, "least_direct_gap_slope_with_log_volume_eV": 1.57, "hydrostatic_bulk_modulus_GPa": 73.5}, "ground_state": {"method": "r²SCAN", "program": "dft", "energy_above_hull_meV_per_atom": 0, "band_gap_eV": 0.68, "magnetic_order": "none"}, "notes_on_the_results": {"notes": ["With 2% less and more volume (steps of 0.02 in ln V), and the shape and atoms relaxed, the pressure changes by +1.54 and −1.40 GPa, which is a bulk modulus of 73.5 GPa.", "The r²SCAN gap changes by −28 meV when squeezed and by +24 meV when stretched, so dE/d ln V is 1.30 eV and dE/dP is −17.6 meV per GPa.", "The least direct gap changes by −33 meV when squeezed and by +30 meV when stretched, so its dE/d ln V is 1.57 eV and its dE/dP is −21.4 meV per GPa.", "The remaining notes are on the crystal's structure and ground state.", "At its size, the gap in r²SCAN is typically 20 to 40% too narrow, by our tests, and can be under half the real one."]}, "run_times": {"this_property": ["r²SCAN relaxation in a fixed cell, 3 runs (28 atoms, 5×5×5 k-mesh, 4 steps): 37 to 50 s each on 16 vCPUs (AMD EPYC), summing to 2.2 min.", "r²SCAN single point with band energies, 3 runs (28 atoms, 4×4×4 k-mesh, bands at 12 k-points): 11 to 13 s each on 16 vCPUs (AMD EPYC), summing to 35 s.", "Together these used 44 vCPU-minutes."]}}